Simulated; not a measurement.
{"formula": "H4B2O4", "space_group": "P2_1/c", "property": "relaxed structure and ground state", "method": {"name": "MS2", "program": "VASP 6.6.1", "in_general": "The crystal is relaxed with density functional theory in VASP, a plane-wave PAW code, using MS2, a meta-GGA functional, with spin. DFT starts from a learned potential's guess (PET-MAD or PET-OMat) where that lies near the starting structure, and from the starting structure too where the guess goes far. A few collinear magnetic orders are tried wherever a moment survives, and the relaxation keeps the starting symmetry unless such an order lowers it. All this is at 0 K, for perfectly ordered crystals, without zero-point energy, spin–orbit coupling, a Hubbard U or long-range dispersion forces. VASP gives the energies, forces and stresses, and our own optimiser moves the atoms and the cell, with the stress corrected for the finite cutoff. In our tests, runs on one structure settled in states up to 0.17 eV per atom apart, and volumes were up to 8% too small."}, "notes": ["Its formula, as written here, counts as 2 formula units."], "structure": {"cell": {"a": 7.743, "b": 7.709, "c": 7.35, "beta": 118.63}, "sites": [["H", "4e", 0.061, 0.2072, 0.0617], ["H", "4e", 0.207, 0.562, 0.7078], ["H", "4e", 0.3337, 0.6172, 0.3342], ["H", "4e", 0.3789, 0.1663, 0.8884], ["B", "4e", 0.0813, 0.5753, 0.0821], ["B", "4e", 0.4232, 0.0816, 0.427], ["O", "4e", 0.0579, 0.7487, 0.5585], ["O", "4e", 0.2456, 0.0575, 0.2526], ["O", "4e", 0.2508, 0.5209, 0.2504], ["O", "4e", 0.4756, 0.2497, 0.9836]], "relaxed_in": "MS2", "starting_structure": "a measured one from the Crystallography Open Database", "before_relaxation": {"space_group": "P2_1/c", "cell": {"a": 7.409, "b": 7.666, "c": 7.042, "beta": 116.04}, "sites": [["H", "4e", 0.048, 0.211, 0.042], ["H", "4e", 0.208, 0.546, 0.708], ["H", "4e", 0.328, 0.605, 0.334], ["H", "4e", 0.392, 0.176, 0.901], ["B", "4e", 0.08, 0.5763, 0.0839], ["B", "4e", 0.4235, 0.0816, 0.4243], ["O", "4e", 0.0537, 0.7468, 0.5591], ["O", "4e", 0.2462, 0.0551, 0.2479], ["O", "4e", 0.2498, 0.5226, 0.2543], ["O", "4e", 0.4758, 0.2485, 0.9797]]}}, "values": {"volume_Å3_per_atom": 9.63, "density_g_per_cm3": 1.55, "formation_energy_eV_per_atom": -1.36, "band_gap_eV": 5.33, "least_direct_gap_eV": 5.33, "magnetic_order": "none"}, "measured": ["Measured at an unlisted temperature: a = 7.409 Å, b = 7.666 Å, c = 7.042 Å and β = 116.04° (Baber et al., New Journal of Chemistry, 2003; COD 7050579). The relaxed volume is 7.2% larger. In the measured cell, the relaxed fractional coordinates put every atom but H within 0.04 Å of its measured place, and every H within 0.14 Å. A measured place of H is often rough, above all where it was found with X-rays, which hardly see H and put it too near the atom that it is bonded to."], "notes_on_the_results": {"notes": ["Relaxed H₄B₂O₄ (its formula unit is taken as H₂BO₂): space group P2_1/c, 40 atoms in the primitive cell, 9.63 Å³ per atom, 1.55 g/cm³", "Neighbours: H1, H2, H3 and H4 have 1 O at 0.98 Å, and face 1 O at 1.77 to 1.85 Å (O–H···O 160 to 166°). B1 and B2 have 2 O at 1.37 Å (115 to 116° apart) and 1 B at 1.71 Å. O1, O2, O3 and O4 have 1 H at 0.98 Å and 1 B at 1.37 Å.", "The strongest bonds, judged by their lengths, form separate H₄B₂O₄ groups, and the shortest contact between those is H–O at 1.77 Å. Between atoms other than H it is O–O at 2.73 Å.", "DFT ends in this structure both from the starting structure and from a learned potential's guess.", "Formation energy: −1.360 eV per atom, from H₂ molecules, α-rhombohedral B (space group R-3m) and O₂ molecules.", "Magnetism: no moments survive from a start with parallel spins.", "Band gap (MS2): 5.33 eV, direct, at Γ. The valence bands are as high at a point near k = (0.03, 0.11, −0.13), to within 0.01 eV. Here k is in the reciprocal axes of the conventional cell."]}, "run_times": {"this_calculation": ["The learned potential PET-MAD, first guess at the structure, which DFT may not use (40 atoms): 18 s on 4 vCPUs (AMD EPYC).", "VASP, MS2 single point, 2 runs (40 atoms, 16 k-points, spin-polarised, light settings): 8.7 to 11 min each on 4 vCPUs (AMD EPYC).", "The learned potential PET-OMat, finite-difference Hessian to precondition DFT's relaxation, 5 runs (40 atoms): 15 to 24 s each on 4 vCPUs (AMD EPYC), summing to 1.7 min.", "VASP, MS2 relaxation, 5 runs (40 atoms): from 3.1 min (16 k-points, 3 steps) to 17 min (8 k-points, 15 steps) on 16 vCPUs, summing to 51 min.", "VASP, MS2 single point with band energies (40 atoms, 3×3×3 k-mesh, bands at 96 k-points): 17 min on 16 vCPUs (AMD EPYC).", "Together these used 20 vCPU-hours."]}}